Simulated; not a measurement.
{"formula": "Ba8Pt2Au3", "space_group": "C2/m", "property": "Mössbauer parameters", "of": {"nucleus": "197Au"}, "method": {"name": "r²SCAN", "program": "dft", "known_error": "Those of linear gold(I) were 11 to 38% too small, and those of square-planar gold(III) up to 1.9 mm/s off, most of all where the measured one is near zero."}, "notes": ["Spin–orbit coupling is left out, which can move the gradients at and beside Pt and Au. In our tests it moved some heavy elements' by next to nothing, and Bi's in Bi₂Se₃ by over half.", "The line was fitted to shifts from −1.47 to +2.45 mm/s, so one outside that range may be further off."], "caution": "Some of these results are doubtful; see the notes after them.", "structure": {"cell": {"a": 16.163, "b": 9.312, "c": 8.038, "beta": 109.33}, "sites": [["Ba", "4i", 0.1247, 0, 0.7406], ["Ba", "4i", 0.3718, 0, 0.2812], ["Ba", "8j", 0.1331, 0.2411, 0.2704], ["Pt", "4i", 0.2516, 0, 0.5112], ["Au", "2a", 0, 0, 0], ["Au", "4h", 0, 0.2486, 0.5]], "relaxed_in": "r²SCAN", "starting_structure": "a calculated one from the Alexandria database"}, "values": {"sites": {"Au1": {"isomer_shift_mm_per_s": null, "quadrupole_splitting_mm_per_s": 0.34, "Vzz_1e21_V_per_m2": 3.03, "asymmetry": 0.63, "Vzz_axis": "along a"}, "Au2": {"isomer_shift_mm_per_s": null, "quadrupole_splitting_mm_per_s": 0.52, "Vzz_1e21_V_per_m2": 4.91, "asymmetry": 0.23, "Vzz_axis": "at 49° to its shortest bond (to Ba)"}}}, "ground_state": {"method": "r²SCAN", "program": "dft", "energy_above_hull_meV_per_atom": 19, "magnetic_order": "none"}, "notes_on_the_results": {"notes": ["The parameters are for atoms at rest. Velocities are for the γ ray of 77.3 keV. The splitting has the sign of eQVzz, for the ground level's tabulated quadrupole moment Q of +547 mb (Stone, IAEA, INDC(NDS)-0833, 2021). A site's number counts its element's sites in the structure's order.", "At Au1 the isomer shift comes out as +8.68 mm/s.", "At Au1, a coarser mesh of k-points changes the quadrupole splitting by 0.05 mm/s.", "At Au2 the isomer shift comes out as +8.87 mm/s.", "At Au2, a coarser mesh of k-points changes the quadrupole splitting by 0.04 mm/s.", "By Löwdin's projections in the DFT code, Au1's d orbitals hold 9.74 electrons, and dxy + dx²−y² − (dxz + dyz)/2 − dz² is +0.01, with z along the axis of Vzz; Au2's d orbitals hold 9.70 electrons, and dxy + dx²−y² − (dxz + dyz)/2 − dz² is +0.01, with z along the axis of Vzz. These counts move charge from anions to cations, so they compare only between sites with like neighbours, and to about 0.03 electron. A positive imbalance makes Vzz more positive, but uneven p orbitals, which aren't counted, often outweigh it.", "The isomer shift is against a source in Pt, from the density at the nucleus by a straight line that is fitted to the measured shifts of 12 sites. It misses those by nearly a fifth of their range, so the shift isn't given as a value."]}, "run_times": {"this_property": ["r²SCAN single point with electric field gradients (13 atoms, 384 k-points): 66 s on 16 vCPUs (Intel Xeon).", "r²SCAN single point with electric field gradients on a coarser k-mesh as a check (13 atoms, 162 k-points): 2.6 min on 4 vCPUs (Intel Xeon).", "r²SCAN single point (13 atoms, 162 k-points): 29 s on 16 vCPUs (AMD EPYC).", "Together these used 36 vCPU-minutes."]}}